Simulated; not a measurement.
{"formula": "V2O5", "space_group": "P2_1/m", "property": "Seebeck coefficient against doping and temperature", "of": {"carriers": "holes"}, "method": {"name": "Boltzmann equation at a constant relaxation time, on HSE06's bands with spin–orbit coupling, as our own script fitted them to its levels and r²SCAN's", "program": "The DFT code and BoltzTraP2 26.3.1"}, "notes": ["BoltzTraP2 interpolated the bands from 405 k-points that symmetry leaves distinct, and misses further points near the edges by about 1 meV.", "Each mass is that of one parabolic band with as many holes and the same conductivity or Seebeck coefficient.", "The values without an axis are for grains of all orientations side by side. In so low a symmetry the axes are the conductivity's principal ones, which are found anew at each doping and temperature.", "While one sign of carrier conducts, the coefficient depends on how the relaxation time changes with energy, and not on its length. The second set of values has scattering in proportion to the density of states, which in doped crystals missed measurements by more, nearly always falling short, and sometimes had the wrong sign.", "Doping only moves the Fermi level in the static crystal's bands, which is crude at 10²¹ per cm³. Phonon drag and polarons are left out, and whether the crystal can be so doped or so heated isn't calculated.", "The remaining notes are on the crystal's structure and ground state.", "The measured crystal that matches it was made under high pressure, and may be only metastable at normal pressure.", "A real form can lie above another if it is made at high pressure or temperature. DFT can also misrank two forms, as r²SCAN puts rutile above anatase, and hcp Co above bcc.", "The gap in r²SCAN+rVV10 is typically 20 to 30% too narrow, by our tests."], "caution": "Some of these results are doubtful; see the notes after them.", "structure": {"cell": {"a": 6.261, "b": 3.537, "c": 7.043, "beta": 90.46}, "sites": [["V", "2e", 0.1953, 0.25, 0.4002], ["V", "2e", 0.742, 0.25, 0.2181], ["O", "2e", 0.0369, 0.25, 0.1983], ["O", "2e", 0.261, 0.25, 0.6958], ["O", "2e", 0.4397, 0.25, 0.3242], ["O", "2e", 0.6765, 0.25, 0.0038], ["O", "2e", 0.8542, 0.25, 0.5325]], "relaxed_in": "r²SCAN+rVV10", "starting_structure": "a measured one from the Crystallography Open Database"}, "values": {"net_doping_per_cm3": [1e+18, 1e+19, 1e+20, 1e+21], "seebeck_coefficient_microvolt_per_K": {"300 K": [712, 514, 320, 149], "600 K": [810, 612, 414, 222], "900 K": [854, 656, 458, 262]}, "seebeck_coefficient_with_scattering_by_density_of_states_microvolt_per_K": {"300 K": [628, 430, 236, 72], "600 K": [747, 549, 352, 170], "900 K": [812, 614, 416, 226]}, "seebeck_coefficient_by_axis_microvolt_per_K": {"best conducting": {"300 K": [747, 549, 354, 181], "600 K": [835, 636, 438, 243], "900 K": [864, 666, 468, 269]}, "second": {"300 K": [680, 482, 286, 105], "600 K": [764, 566, 369, 180], "900 K": [848, 650, 453, 267]}, "third": {"300 K": [683, 485, 290, 116], "600 K": [781, 583, 385, 191], "900 K": [819, 620, 422, 222]}}, "conductivity_over_relaxation_time_1e18_per_ohm_m_s": {"300 K": [0.0079, 0.078, 0.77, 6.4], "600 K": [0.0052, 0.052, 0.52, 4.8], "900 K": [0.0041, 0.041, 0.41, 3.9]}, "conductivity_over_relaxation_time_by_axis_1e18_per_ohm_m_s": {"best conducting": {"300 K": [0.011, 0.11, 1.1, 11], "600 K": [0.0095, 0.095, 0.95, 9.2], "900 K": [0.0082, 0.082, 0.82, 8.0]}, "second": {"300 K": [0.0071, 0.071, 0.68, 4.8], "600 K": [0.0034, 0.033, 0.33, 2.7], "900 K": [0.0023, 0.023, 0.23, 2.1]}, "third": {"300 K": [0.0054, 0.053, 0.51, 3.7], "600 K": [0.0028, 0.027, 0.27, 2.3], "900 K": [0.0019, 0.019, 0.19, 1.7]}}, "fermi_level_below_the_valence_band_top_eV": {"300 K": [-0.15, -0.09, -0.03, 0.05], "600 K": [-0.37, -0.25, -0.13, 0.0], "900 K": [-0.61, -0.43, -0.25, -0.06]}, "conductivity_mass_in_electron_masses": {"300 K": [3.6, 3.6, 3.7, 4.4], "600 K": [5.4, 5.4, 5.5, 5.9], "900 K": [6.8, 6.8, 6.9, 7.2]}, "seebeck_mass_in_electron_masses": {"300 K": [5.4, 5.5, 5.5, 6.1], "600 K": [5.8, 5.8, 5.8, 5.8], "900 K": [5.5, 5.5, 5.5, 5.4]}, "highest_power_factor_over_relaxation_time_1e10_W_per_m_K2_s": {"300 K": 14, "600 K": 24, "900 K": 27}, "doping_at_that_power_factor_per_cm3": {"300 K": 1e+21, "600 K": 1e+21, "900 K": 1e+21}, "seebeck_coefficient_at_that_power_factor_microvolt_per_K": {"300 K": 152, "600 K": 222, "900 K": 262}, "gap_of_these_bands_eV": 2.89}, "ground_state": {"method": "r²SCAN+rVV10", "program": "dft", "energy_above_hull_meV_per_atom": 16, "magnetic_order": "none"}, "notes_on_the_results": {"notes": ["The bands are r²SCAN's, corrected by a fit to HSE06's own levels at 45 k-points. Near the edges the fit misses a point that is left out of it by about 5 meV, on average.", "The bands have a gap of 2.89 eV, against a gap of 1.80 eV in r²SCAN with spin–orbit coupling.", "Within 0.3 eV of their top, the valence bands have maxima at the zone-boundary point k = (0.5, 0.5, −0.5) (one valley, shared by 2 bands), at a point near k = (0.18, 0, 0.1) (2 valleys, 0.24 eV lower) and at a point near k = (0, 0.39, 0.5) (2 valleys, 0.28 eV lower). Here k is in the reciprocal axes of the conventional cell. Valleys with a barrier of under 15 meV between them count as one.", "The highest power factor is sought among the dopings of 10¹⁷ to 10²¹ per cm³ that give the coefficient the carriers' own sign, and leave the Fermi level within 0.5 eV of the gap. At 600 and 900 K it is still rising at one of those limits.", "The remaining notes are on the crystal's structure and ground state.", "The crystal lies 16 meV per atom above another structure of this formula, one from our own calculations in space group P4/n."], "on_the_method": {"known_error": "In our only tests with gaps over 1 eV in r²SCAN, on three oxides and TiCoSb, whose gaps reach 2.2 eV, it fell short of all 14 measured coefficients, typically by a third."}}, "run_times": {"this_property": ["r²SCAN single point, 2 runs (14 atoms): 8 s (60 k-points) and 17 s (252 k-points) on 4 vCPUs.", "r²SCAN single point with band energies (14 atoms, 60 k-points, bands at 137 k-points): 7 s on 16 vCPUs (AMD EPYC).", "r²SCAN single point with band energies, 3 runs (14 atoms, 60 k-points): from 6 s (bands at 10 k-points) to 11 s (bands at 65 k-points) on 4 vCPUs (AMD EPYC), summing to 26 s.", "r²SCAN+SOC single point with band energies, 7 runs (14 atoms, 60 k-points): from 8 s (bands at 15 k-points) to 21 s (bands at 105 k-points) on 16 vCPUs (AMD EPYC), summing to 97 s.", "Gaussian-process model of a hybrid's correction to the bands, 3 runs: 2 s each on 4 vCPUs (AMD EPYC), summing to 6 s.", "HSE06+SOC single point with band energies, 2 runs (14 atoms, 45 k-points, light settings): 1.8 min (bands at 12 k-points) and 1.8 min (bands at 18 k-points) on 16 vCPUs (AMD EPYC).", "BoltzTraP2, band interpolation and Boltzmann transport (14 atoms, 10 bands, 405 irreducible k-points): 9 s on 4 vCPUs (AMD EPYC).", "BoltzTraP2, band interpolation and search for valleys (14 atoms, 10 bands, 405 irreducible k-points): 5 s on 4 vCPUs (AMD EPYC).", "Together these used 89 vCPU-minutes."]}}